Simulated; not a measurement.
{"formula": "Rb3Ag2CdCl9", "space_group": "P-3m1", "property": "Bader charges", "method": {"name": "r²SCAN+rVV10, with Bader's analysis of the density", "program": "our DFT code", "known_error": "In our tests on over 100 crystals, our DFT code's and VASP's mean charges of an element differed by 0.01 e in the median, and by about 0.3 e at most, in perchlorates, where our DFT code's match a calculation with all the electrons."}, "notes": ["Sites are numbered by element in the order of the structure's list, and are given only where an element's atoms differ by 0.05 e or more.", "A Bader charge is not an oxidation state: in a salt it's usually smaller, and in an alloy it also counts how the atoms share the space.", "Our own script averages the atoms' charges, and gives any maximum of the density on a bond between two like atoms of a non-metal or metalloid to those atoms.", "Electrons between the atoms, as in an electride, count as an atom's unless the density has a maximum there."], "caution": "The crystal's structure or ground state is in some doubt; see the notes after the results.", "structure": {"cell": {"a": 7.201, "c": 8.831}, "sites": [["Rb", "1a", 0, 0, 0], ["Rb", "2d", "1/3", "2/3", 0.3353], ["Ag", "2d", "1/3", "2/3", 0.8392], ["Cd", "1b", 0, 0, 0.5], ["Cl", "3e", 0.5, 0, 0], ["Cl", "6i", 0.1675, 0.8325, 0.6695]], "relaxed_in": "r²SCAN+rVV10", "starting_structure": "a calculated one from the Alexandria database"}, "values": {"mean_charges_e": {"Rb": 0.89, "Ag": 0.84, "Cd": 1.21, "Cl": -0.62}, "charges_of_unlike_sites_e": {"Cl1": -0.56, "Cl2": -0.65}, "mean_basin_volumes_Å3": {"Rb": 28.5, "Ag": 15.5, "Cd": 14.9, "Cl": 29.5}}, "ground_state": {"method": "r²SCAN+rVV10", "program": "our DFT code", "energy_above_hull_meV_per_atom": 28, "magnetic_order": "none"}, "notes_on_the_results": {"notes": ["The remaining notes are on the crystal's structure and ground state.", "The ground state's Fermi level lies about 0.5 eV below a gap of about 2.4 eV, with 2 holes between them for every 15 atoms.", "By the formula's charges, there are holes on its Ag or its anions, which r²SCAN+rVV10 may spread too far. So the real crystal may have moments or a gap, as most other salts with such holes do in our calculations."]}, "run_times": {"this_property": ["Our DFT code, r²SCAN+rVV10 single point with Bader charges (15 atoms, 288 k-points): 10 s on 16 vCPUs (Intel Xeon)."]}}